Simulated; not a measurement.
{"title": "Selective deposition: RuO₄ [ruthenium tetroxide] on a layer of the inhibitor IMe [1,3-dimethylimidazol-2-ylidene] on bare Cu(111)", "layer": {"each_molecule_binds_by": "IMe → C₅H₇N₂* + ½ H₂", "molecules_in_the_full_cell": 5, "molecules_per_nm2": 3.4, "note": "The layer is taken as given here, whether or not it would form and last at a process's temperature."}, "notation": "A star marks what is bound to the surface, and an inhibitor's group is written as its formula in square brackets.", "series": [{"series": "Selective deposition: RuO₄ [ruthenium tetroxide] on a layer of IMe [1,3-dimethylimidazol-2-ylidene] on each surface", "what_changes": "the surface"}, {"series": "Selective deposition: each precursor on a layer of IMe [1,3-dimethylimidazol-2-ylidene] on bare Cu(111)", "what_changes": "the precursor"}, {"series": "Selective deposition: RuO₄ [ruthenium tetroxide] on a layer of each inhibitor on bare Cu(111)", "what_changes": "the inhibitor"}], "method": {"slab": "The slab was cut from the bulk crystal, with 4 atomic layers. The lowest 2 are held at the bulk's places. Its pattern was then repeated in a wider cell. Learned potentials proposed the layer's packing. For this record DFT relaxed all but the 54 held atoms of the slab's 178 (Cu₁₀₈C₂₅H₃₅N₁₀), in a periodic cell of 13.08 by 13.08 Å at 120° (1.48 nm²) that is 25 Å high. Those atoms and that height are the full layer's.", "dft": "Plane-wave PAW DFT, with a cutoff of 540 eV (around which the plane waves fade out), a 2×2 mesh of k-points shifted from Γ by 0.5 and 0.5 of a step, Gaussian smearing of 0.2 eV and a dipole correction. Each gas is one molecule in a box, at the same cutoff. Structures were converged on r²SCAN+rVV10's own forces, to 0.05 eV/Å, or at worst 0.1, unless a doubt says otherwise, by our optimiser, in which a learned potential only chooses the next point. Each energy is then a single point with a search for lower electronic states, magnetic ones included. The values in optB88-vdW and rev-vdW-DF2 are such single points on r²SCAN+rVV10's structures, and not those methods' own minima or saddles.", "search": "The structures were proposed by the potential PET-MAD (PET-MAD-S 1.6, learned from r²SCAN without spin), with D3(BJ) added. For binding, the whole precursor was dropped on the layer from up to 32 starts, and the lowest were briefly annealed with the layer. A reaction's own start counts as bound too, unless the potential's way in to it has a hump that would hinder it. A lower start behind such a hump is noted, or listed as a reaction if it binds by over 1.8 eV. Each search's energies count from the lowest, in DFT, of a few forms of the layer alone, among them any lower one that it had itself made. These reactions were searched, unless a note says otherwise: the sort that is fastest on the clean face and up to two others, at the roomiest places that the layer leaves, and the likeliest of a few sorts of attack on the inhibitor. For each, the precursor was lowered into the layer from up to 32 starts, held with its bonds half made, and annealed. The lowest structures were climbed to saddles, or scanned along those bonds. Where the top was low, the precursor was also drawn back out by stages, to look for a higher point on its way in. DFT then converged the best path's top and its products, but didn't follow the path between them. A saddle has a negative curvature in DFT along the reacting bonds, and may have soft unstable motions besides. Where none was reached, the top is a structure that springs held, without the springs' energy, which can lie above or below the true saddle. Where the way in has a top too, the values are for the one whose free energy at 500 K is estimated to be higher, and each rate takes whichever is higher by its own method and temperature. A second learned potential also annealed some of the best structures, and its structure is used where DFT found that clearly lower. A lower pose or path, or another reaction altogether, may exist.", "states": "All of these are r²SCAN+rVV10's, unless a key names another method. An atom's number is its place in the cell, and a bonded neighbour is any atom within about 1.3 times the sum of the covalent radii, which at a saddle can be a mere contact. Energies count from the surface before the step, with any arriving gas far away. Atoms' moments are Hirshfeld's. The dipole is the whole cell's, and is positive where its positive end is on top. The room above a site is the mean distance to the inhibitors' nearest heavy atom from points 1.5, 3 and 4.5 Å above it, each counted up to 6 Å. Positions are those of the precursor and the atoms that hold it, with the vacuum along +z.", "rates": "Rates are by transition-state theory, from each named method's energies on r²SCAN+rVV10's structures, with a value for each temperature. The spread is the range of the methods' logarithms. rev-vdW-DF2 and optB88-vdW are close kin, so their agreement shows little. Gases are ideal, with their translation, rigid rotation, symmetry number and spin. Vibrations from the clean face are r²SCAN+rVV10's harmonic ones for the same sort of state without the inhibitor, so they leave out any entropy that crowding takes. Estimated vibrations come from a rule of ours, which turns a gas's rigid motions into soft vibrations and is fitted to calculated ones, so their prefactors are only typical ones. On 919 calculated states, most of them outside that fit, it misses the free energy's thermal part by 12% on average (about 13-fold in a rate at 280 °C), and by far more with bulky ligands, so it's shifted to match a like calculated state where there is one. Every site is taken to cover 0.2 nm², to match the calculated one, to ignore its neighbours and to trap each molecule that strikes it while it's empty. Desorption follows from that by detailed balance. “At once” marks a constant over kT/h, about 10¹³ s⁻¹, where this theory fails and no spread is given. A reaction's rate is how fast an unreacted site is converted for good, if that were its only reaction. A product can fall back until its by-product leaves, or until a further step uses it up, which is assumed to take a second. Only the time that a site spends unreacted is counted, so a rate can exceed that step's. The rate includes the wait for a molecule, so it can't exceed the collisions, and methods that all reach that limit may still differ on the barrier. Tunnelling, other conformers and a weakly bound molecule's free gliding are left out, so the spread isn't the whole error. These are single steps on an ideal face, and not rates of growth."}, "known_errors": ["This method's transition states missed our check against measurements: r²SCAN+rVV10 put 18 of 19, mostly of small molecules on silicon and metals, lower against the gas than experiments do, and was off by 0.38 eV on average (76% of their mean size, or 3.7 decades in a rate at 250 °C), and rev-vdW-DF2 by 0.30 eV (59%). A second check judged r²SCAN+rVV10's mean errors by pass marks that we fixed beforehand. Its measurements are mostly of small molecules, and its desorptions mostly of weakly bound ones, near 200 K. The 55 free-energy barriers to desorption from metals were 22% off, mostly too high, which passes, but is no better than guessing one value for all (rev-vdW-DF2 was 30% off, mostly too low, and misses). Without Au and Ag r²SCAN+rVV10's error is 32%, which would miss. The 31 on bare oxides and graphite were 18% off, which passes (rev-vdW-DF2 was 29% off, and misses). The 20 prefactors of desorption were 1.5 decades off, mostly too high, which only just passes, but is no better than guessing one value for all. The 16 free-energy barriers to a first reaction on metals were 26% off, mostly too low, which misses (rev-vdW-DF2 was 26% off, mostly too low, and misses). The 14 free-energy barriers to a layer's decomposition on metals were 51% off, mostly too high, which misses, and is no better than guessing one value for all (rev-vdW-DF2 was 50% off, and misses). The worst was four times too high, in a perfect layer that left its fragments no free site, and 3 more layers gave no value. The 10 chances that a precursor reacts at a collision were 4.2 decades off, too high in 8, which misses, and is no better than guessing one value for all (rev-vdW-DF2 was 4.0 decades off, too high in 8, and misses). About half of those references are our estimates from the dose that saturates a face, whereas the calculation is for its best site. The 12 chances that H₂ or CH₄ reacts at a collision with a metal were 1.6 decades off, too high in 12, which passes (rev-vdW-DF2 was 1.0 decades off, too high in 10, and passes). The 43 full layers' densities were 27% off, which misses. On metals the outcome was right for 42 of 43 molecules that react on heating, and 18 of 27 that leave whole, which misses. Another 5 of its slowest cases hadn't ended. No rate was checked for a precursor of Mo, Ru or Hf, on a native oxide, or for any precursor on a layer.", "The layer is one packing in a small periodic cell, on an ideal slab, and a missing molecule repeats in every cell. A real layer has a range of gaps, and boundaries and dirt, and can spread aside to make room. A co-reactant can also change it, as by hydrolysing a silane's remaining ligands. So these numbers don't say whether a real film grows. No barrier in a layer has been checked against a measurement.", "Forty cases on layers were searched again, from another seed and with twice the effort. In r²SCAN+rVV10, 76 bound states moved by 0.06 eV on average (5% of the binding), and three were lower by 0.2 to 0.9 eV. 126 reactions' tops moved by 0.15 eV (13% of their mean distance from the gas's level): 12 were lower by 0.2 to 1.3 eV, and 14 higher by 0.2 to 1.0. So the fastest rate at 250 °C moved over a hundredfold on 17 of 75 faces. Both searches share their potentials and their rules for sites, and can miss the same path.", "Outside the rates, energies are electronic ones, extrapolated to no smearing, with no zero-point, thermal or entropy terms and no spin–orbit coupling. They hold for this slab and coverage, and the slab's size wasn't varied for this case.", "These are calculated steps on ideal slabs, and no forecast of whether or where a film grows, even where the methods agree. A rule that we built on such steps called 22 of 50 published cases of selective deposition rightly (44%), where always saying “no selectivity” gets 25."], "on_the_full_layer": {"the_layer_alone": {"room_above_the_roomiest_site_Å": 2.6, "work_function_eV": 1.78, "dipole_e_Å": 2.6}, "binding": {"doubts": ["Some of these results are doubtful; see the notes after them."], "value": {"quantity": "adsorption energy of the whole precursor, which is negative where it binds", "eV": {"r²SCAN+rVV10": -3.42, "optB88-vdW": -2.62, "rev-vdW-DF2": -2.38}, "agreement": "The slab's 3 methods with dispersion agree on the sign, and span 1.04 eV, or 30% of r²SCAN+rVV10's value."}, "held_by": "bonding of its O to the face's Cu and bonding of its Ru to the face's Cu", "shortest_distances_Å": {"its O to the face's Cu": 1.95}, "height_of_its_Ru_above_the_undisturbed_layer's_highest_heavy_atom_Å": -1.9, "bader_charge_of_the_bound_molecule_e": -2.22, "notes_on_the_results": {"doubts": ["The search moved inhibitors by up to 2.8 Å across the face, and the energies include that. No barrier to those moves was calculated, so the layer may block more than this shows."]}}, "reactions": [{"sort": "scission of its Ru–O bond", "equation": "RuO₄ → RuO₃* + O*", "outcome": "DFT converged a saddle, which in the learned potential leads from the whole precursor to the products.", "doubts": ["Some of these results are doubtful; see the notes after them."], "values": [{"quantity": "energy of the saddle, from the layer and the gas apart", "eV": {"r²SCAN+rVV10": -2.55, "optB88-vdW": -1.7, "rev-vdW-DF2": -1.52}, "agreement": "The slab's 3 methods with dispersion agree on the sign, and span 1.03 eV, or 40% of r²SCAN+rVV10's value."}, {"quantity": "barrier, from the bound precursor to the saddle", "eV": {"r²SCAN+rVV10": 0.87, "optB88-vdW": 0.92, "rev-vdW-DF2": 0.86}, "agreement": "The slab's 3 methods with dispersion span 0.06 eV, or 7% of r²SCAN+rVV10's value."}, {"quantity": "that top less the same reaction's on the clean face, each from its own reactants apart, in its own cell and at its own best site, which needn't be the same one", "eV": {"r²SCAN+rVV10": 0.26, "optB88-vdW": 0.19, "rev-vdW-DF2": 0.28}, "agreement": "The slab's 3 methods with dispersion agree on the sign, and span 0.09 eV, or 35% of r²SCAN+rVV10's value."}, {"quantity": "reaction energy with all the products on the surface, from the layer and the gas apart", "eV": {"r²SCAN+rVV10": -3.23, "optB88-vdW": -2.25, "rev-vdW-DF2": -2.06}, "agreement": "The slab's 3 methods with dispersion agree on the sign, and span 1.17 eV, or 36% of r²SCAN+rVV10's value."}], "states": [{"state": "the reaction's top", "energy_eV": -2.55, "lengths_Å": {"Ru179–O181": 2.06, "Ru179–Cu108": 2.97, "O181–Cu93": 2.05}, "height_of_its_Ru_above_the_undisturbed_layer's_highest_heavy_atom_Å": -2.4, "bonded_neighbours_Å": {"Cu93": "O181 2.05, 9 Cu at 2.47 to 2.61", "Cu108": "O180 1.91, 9 Cu at 2.41 to 2.68, Ru179 2.97", "Ru179": "O182 1.69, O180 1.87, O183 1.97, O181 2.06, Cu89 2.53, Cu107 2.66, Cu108 2.97", "O181": "Cu89 1.93, Cu93 2.05, Ru179 2.06"}, "bader_charges_e": {"Cu93": 0.24, "Cu108": 0.28, "Ru179": 1.54, "O181": -1.04}, "work_function_eV": 2.29, "dipole_e_Å": 2.17}, {"state": "the products on the surface", "energy_eV": -3.23, "lengths_Å": {"Ru179–O181": 3.63, "Ru179–Cu108": 2.7, "O181–Cu93": 1.86}, "height_of_its_Ru_above_the_undisturbed_layer's_highest_heavy_atom_Å": -2.2, "bonded_neighbours_Å": {"Cu93": "O181 1.86, 9 Cu at 2.43 to 2.65", "Cu108": "O180 1.95, 9 Cu at 2.43 to 2.68, Ru179 2.70", "Ru179": "O182 1.70, O180 1.79, O183 1.95, Cu107 2.54, Cu108 2.70, Cu89 2.74", "O181": "Cu93 1.86, Cu89 1.88, Cu94 1.89"}, "bader_charges_e": {"Cu93": 0.27, "Cu108": 0.21, "Ru179": 1.31, "O181": -1.05}, "moments_muB": {"cell": 0.93, "Cu93": 0.0, "Cu108": 0.02, "Ru179": 0.56, "O181": 0.0}, "work_function_eV": 2.35, "dipole_e_Å": 2.12}], "positions_Å": {"the reaction's top": "Cu89 7.26 5.05 11.87; Cu93 7.21 2.57 12.19; Cu99 9.59 6.26 12.56; Cu106 5.12 8.73 12.24; Cu107 5.02 6.22 12.10; Cu108 7.32 7.59 12.09; Ru179 6.54 5.67 14.21; O180 7.95 6.78 13.70; O181 7.65 4.09 13.50; O182 6.08 5.11 15.74; O183 5.49 7.25 13.67"}, "notes_on_the_results": {"doubts": ["The search moved inhibitors by up to 3.2 Å across the face, and the energies include that. No barrier to those moves was calculated, so the layer may block more than this shows."]}}], "not_searched": ["No further reaction was searched, since in the learned potential the precursor reacts freely with the face itself."], "note_on_the_rates": "The bound precursor hardly leaves at these temperatures, so its metal is taken up however slowly it then reacts.", "rates": {"celsius": [150, 250, 350], "gas_pressure_Pa": 10, "log10_collisions_with_a_site_per_second": [4.3, 4.3, 4.2], "the_whole_molecule": {"vibrations": "estimated", "entropy_of_adsorption_J_per_mol_K_at_250_C_and_1_bar": -172, "desorption": {"log10_prefactor_per_second_at_250_C": 17.0, "arrhenius_activation_energy_eV_at_250_C": {"r²SCAN+rVV10": 3.41, "rev-vdW-DF2": 2.37, "optB88-vdW": 2.61}, "log10_rate_constant_per_second": {"r²SCAN+rVV10": [-23.6, -15.8, -10.5], "rev-vdW-DF2": [-11.2, -5.8, -2.1], "optB88-vdW": [-14.1, -8.1, -4.1], "spread": [12.4, 10.0, 8.4]}}, "log10_share_of_sites_taken_if_it_did_not_react": {"r²SCAN+rVV10": [0.0, 0.0, 0.0], "rev-vdW-DF2": [0.0, 0.0, 0.0], "optB88-vdW": [0.0, 0.0, 0.0], "spread": [0.0, 0.0, 0.0]}}, "reactions": [{"equation": "RuO₄ → RuO₃* + O*", "note": "By r²SCAN+rVV10 at 150 °C its product mostly falls back, so its rate rests on the assumed further step, and would be higher if that is quicker.", "vibrations": "from the clean face and estimated", "over_its_transition_state_from_the_bound_molecule": {"log10_prefactor_per_second_at_250_C": 13.2, "arrhenius_activation_energy_eV_at_250_C": {"r²SCAN+rVV10": 0.91, "rev-vdW-DF2": 0.91, "optB88-vdW": 0.96}, "log10_rate_constant_per_second": {"r²SCAN+rVV10": [2.3, 4.4, 5.8], "rev-vdW-DF2": [2.4, 4.5, 5.9], "optB88-vdW": [1.7, 3.9, 5.4], "spread": [0.7, 0.6, 0.5]}}, "log10_reverse_rate_constant_per_second": {"r²SCAN+rVV10": [4.4, 6.0, 7.0], "rev-vdW-DF2": [6.1, 7.3, 8.1], "optB88-vdW": [6.0, 7.2, 8.0], "spread": [1.7, 1.3, 1.1]}, "log10_rate_of_first_reaching_its_product_per_site_per_second": {"r²SCAN+rVV10": [2.3, 4.0, 4.2], "rev-vdW-DF2": [2.4, 4.0, 4.2], "optB88-vdW": [1.7, 3.7, 4.2], "spread": [0.7, 0.3, 0.0]}, "log10_rate_per_site_per_second": {"r²SCAN+rVV10": [-2.1, -1.6, -1.2], "rev-vdW-DF2": [-3.7, -2.8, -2.3], "optB88-vdW": [-4.2, -3.3, -2.6], "spread": [2.1, 1.7, 1.4]}}]}}, "on_the_layer_with_one_molecule_missing": {"the_layer_alone": {"room_above_the_roomiest_site_Å": 2.9, "work_function_eV": 2.14, "dipole_e_Å": 2.32}, "binding": {"doubts": ["Some of these results are doubtful; see the notes after them."], "value": {"quantity": "adsorption energy of the whole precursor, which is negative where it binds", "eV": {"r²SCAN+rVV10": -4.15, "optB88-vdW": -3.14, "rev-vdW-DF2": -2.98}, "agreement": "The slab's 3 methods with dispersion agree on the sign, and span 1.17 eV, or 28% of r²SCAN+rVV10's value."}, "held_by": "bonding of its O to the face's Cu and bonding of its Ru to the face's Cu", "shortest_distances_Å": {"its O to the face's Cu": 1.98}, "height_of_its_Ru_above_the_undisturbed_layer's_highest_heavy_atom_Å": -1.9, "bader_charge_of_the_bound_molecule_e": -2.25, "notes_on_the_results": {"doubts": ["The search moved inhibitors by up to 2.9 Å across the face, and the energies include that. No barrier to those moves was calculated, so the layer may block more than this shows."]}}, "reactions": [{"sort": "scission of its Ru–O bond", "equation": "RuO₄ → RuO₃* + O*", "outcome": "DFT converged a saddle, which in the learned potential leads from the whole precursor to the products.", "doubts": ["Some of these results are doubtful; see the notes after them."], "values": [{"quantity": "energy of the saddle, from the layer and the gas apart", "eV": {"r²SCAN+rVV10": -3.46, "optB88-vdW": -2.51, "rev-vdW-DF2": -2.35}, "agreement": "The slab's 3 methods with dispersion agree on the sign, and span 1.11 eV, or 32% of r²SCAN+rVV10's value."}, {"quantity": "barrier, from the bound precursor to the saddle", "eV": {"r²SCAN+rVV10": 0.69, "optB88-vdW": 0.63, "rev-vdW-DF2": 0.63}, "agreement": "The slab's 3 methods with dispersion span 0.06 eV, or 9% of r²SCAN+rVV10's value."}, {"quantity": "that top less the same reaction's on the clean face, each from its own reactants apart, in its own cell and at its own best site, which needn't be the same one", "eV": {"r²SCAN+rVV10": -0.65, "optB88-vdW": -0.62, "rev-vdW-DF2": -0.56}, "agreement": "The slab's 3 methods with dispersion agree on the sign, and span 0.09 eV, or 14% of r²SCAN+rVV10's value."}, {"quantity": "reaction energy with all the products on the surface, from the layer and the gas apart", "eV": {"r²SCAN+rVV10": -3.76, "optB88-vdW": -2.7, "rev-vdW-DF2": -2.56}, "agreement": "The slab's 3 methods with dispersion agree on the sign, and span 1.20 eV, or 32% of r²SCAN+rVV10's value."}], "states": [{"state": "the reaction's top", "energy_eV": -3.46, "lengths_Å": {"Ru165–O167": 2.52, "Ru165–Cu108": 2.62, "O167–Cu105": 1.93}, "height_of_its_Ru_above_the_undisturbed_layer's_highest_heavy_atom_Å": -2.3, "bonded_neighbours_Å": {"Cu105": "O167 1.93, 9 Cu at 2.48 to 2.60", "Cu108": "O166 1.95, 9 Cu at 2.39 to 2.71, Ru165 2.62", "Ru165": "O168 1.72, O166 1.84, O169 1.87, Cu106 2.57, Cu108 2.62, Cu90 2.65", "O167": "Cu106 1.91, Cu105 1.93, Cu107 1.95"}, "bader_charges_e": {"Cu105": 0.24, "Cu108": 0.2, "Ru165": 1.47, "O167": -1.06}, "moments_muB": {"cell": 1.63, "Cu105": 0.01, "Cu108": 0.02, "Ru165": 1.0, "O167": 0.05}, "work_function_eV": 2.65, "dipole_e_Å": 1.88}, {"state": "the products on the surface", "energy_eV": -3.76, "lengths_Å": {"Ru165–O167": 3.77, "Ru165–Cu108": 2.73, "O167–Cu105": 1.88}, "height_of_its_Ru_above_the_undisturbed_layer's_highest_heavy_atom_Å": -2.2, "bonded_neighbours_Å": {"Cu105": "O167 1.88, 9 Cu at 2.44 to 2.62", "Cu108": "O166 1.95, 9 Cu at 2.50 to 2.63, Ru165 2.73", "Ru165": "O168 1.72, O166 1.79, O169 1.85, Cu90 2.47, Cu108 2.73, Cu95 2.88", "O167": "Cu106 1.87, Cu105 1.88, Cu107 1.91"}, "bader_charges_e": {"Cu105": 0.25, "Cu108": 0.24, "Ru165": 1.41, "O167": -1.05}, "moments_muB": {"cell": 1.64, "Cu105": 0.0, "Cu108": 0.04, "Ru165": 0.99, "O167": 0.0}, "work_function_eV": 2.63, "dipole_e_Å": 1.89}], "positions_Å": {"the reaction's top": "Cu90 7.26 10.09 12.19; Cu95 9.43 8.80 12.23; Cu105 2.92 7.51 12.16; Cu106 5.09 8.88 12.16; Cu107 5.09 6.23 12.20; Cu108 7.32 7.38 12.04; Ru165 6.56 8.58 14.25; O166 6.96 6.82 13.87; O167 4.40 7.60 13.40; O168 5.64 9.33 15.49; O169 8.21 9.35 13.82"}, "notes_on_the_results": {"doubts": ["The search moved inhibitors by up to 2.6 Å across the face, and the energies include that. No barrier to those moves was calculated, so the layer may block more than this shows."]}}], "not_searched": ["No further reaction was searched, since in the learned potential the precursor reacts freely with the face itself."], "note_on_the_rates": "The bound precursor hardly leaves at these temperatures, so its metal is taken up however slowly it then reacts.", "rates": {"celsius": [150, 250, 350], "gas_pressure_Pa": 10, "log10_collisions_with_a_site_per_second": [4.3, 4.3, 4.2], "the_whole_molecule": {"vibrations": "estimated", "entropy_of_adsorption_J_per_mol_K_at_250_C_and_1_bar": -172, "desorption": {"log10_prefactor_per_second_at_250_C": 17.0, "arrhenius_activation_energy_eV_at_250_C": {"r²SCAN+rVV10": 4.13, "rev-vdW-DF2": 2.97, "optB88-vdW": 3.13}, "log10_rate_constant_per_second": {"r²SCAN+rVV10": [-32.2, -22.8, -16.4], "rev-vdW-DF2": [-18.4, -11.6, -7.0], "optB88-vdW": [-20.3, -13.1, -8.3], "spread": [13.8, 11.2, 9.4]}}, "log10_share_of_sites_taken_if_it_did_not_react": {"r²SCAN+rVV10": [0.0, 0.0, 0.0], "rev-vdW-DF2": [0.0, 0.0, 0.0], "optB88-vdW": [0.0, 0.0, 0.0], "spread": [0.0, 0.0, 0.0]}}, "reactions": [{"equation": "RuO₄ → RuO₃* + O*", "note": "By r²SCAN+rVV10 at 150 °C its product mostly falls back, so its rate rests on the assumed further step, and would be higher if that is quicker, as when its parts move apart on the metal or one of them desorbs.", "vibrations": "from the clean face and estimated", "over_its_transition_state_from_the_bound_molecule": {"log10_prefactor_per_second_at_250_C": 13.2, "arrhenius_activation_energy_eV_at_250_C": {"r²SCAN+rVV10": 0.73, "rev-vdW-DF2": 0.68, "optB88-vdW": 0.67}, "log10_rate_constant_per_second": {"r²SCAN+rVV10": [4.5, 6.1, 7.3], "rev-vdW-DF2": [5.1, 6.6, 7.7], "optB88-vdW": [5.2, 6.7, 7.7], "spread": [0.7, 0.6, 0.4]}}, "log10_reverse_rate_constant_per_second": {"r²SCAN+rVV10": [9.0, 9.6, 10.1], "rev-vdW-DF2": [10.0, 10.5, 10.8], "optB88-vdW": [10.2, 10.6, 10.9], "spread": [1.2, 1.0, 0.8]}, "log10_rate_of_first_reaching_its_product_per_site_per_second": {"r²SCAN+rVV10": [4.1, 4.2, 4.2], "rev-vdW-DF2": [4.2, 4.3, 4.2], "optB88-vdW": [4.2, 4.3, 4.2], "spread": [0.1, 0.1, 0.0]}, "log10_rate_per_site_per_second": {"r²SCAN+rVV10": [-4.5, -3.5, -2.8], "rev-vdW-DF2": [-4.9, -3.8, -3.1], "optB88-vdW": [-5.1, -4.0, -3.2], "spread": [0.6, 0.5, 0.4]}}]}}, "run_times": ["annealing of the layer with the learned potential PET-MAD and D3(BJ), 2 runs (164 to 178 atoms): 568 to 615 s each on 16 vCPUs (AMD EPYC, Intel Xeon).", "search for the precursor's poses on the layer with the learned potential PET-MAD and D3(BJ), 2 runs (169 to 183 atoms): 1,310 to 1,553 s each on 16 vCPUs (AMD EPYC).", "search for the precursor's reaction in the layer with the learned potential PET-MAD and D3(BJ), 2 runs (169 to 183 atoms): 4,148 to 5,008 s each on 16 vCPUs (AMD EPYC).", "r²SCAN+rVV10 relaxation of a molecule in the DFT code, with the learned potential PET-MAD choosing the steps (5 atoms): 27 s on 8 vCPUs (AMD EPYC).", "r²SCAN+rVV10 single point of a molecule in the DFT code, with a search for lower electronic states (5 atoms): 35 s on 8 vCPUs (AMD EPYC).", "r²SCAN+rVV10 relaxation, with the learned potential PET-MAD choosing the steps, 11 runs (164 to 183 atoms): 103 to 2,327 s each on 16 vCPUs (AMD EPYC, Intel Xeon).", "anneals by molecular dynamics, and relaxations with a learned potential, and not DFT, 5 runs (169 to 183 atoms): 153 to 205 s each on one shared H100.", "r²SCAN+rVV10 single point, with a search for lower electronic states, 8 runs (164 to 183 atoms): 1,120 to 3,258 s each on 16 vCPUs (AMD EPYC, Intel Xeon).", "r²SCAN+rVV10 search for a saddle in the DFT code, with the learned potential PET-MAD choosing the steps, 4 runs (169 to 183 atoms): 520 to 1,810 s each on 16 vCPUs (AMD EPYC, Intel Xeon).", "r²SCAN+rVV10 relaxation, with the learned potential PET-MAD choosing the steps, 2 runs (169 to 183 atoms): 800 to 1,573 s each on 32 vCPUs (AMD EPYC).", "r²SCAN+rVV10 single point, with a search for lower electronic states, 3 runs (169 to 183 atoms): 580 to 1,088 s each on 32 vCPUs (AMD EPYC, Intel Xeon).", "rev-vdW-DF2 single point, with a search for lower electronic states, 4 runs (164 to 183 atoms): 820 to 2,783 s each on 16 vCPUs (AMD EPYC, Intel Xeon).", "optB88-vdW single point, with a search for lower electronic states, 5 runs (164 to 183 atoms): 604 to 4,070 s each on 16 vCPUs (AMD EPYC, Intel Xeon).", "rev-vdW-DF2 single point of a molecule in the DFT code, with a search for lower electronic states (5 atoms): 14 s on 8 vCPUs (AMD EPYC).", "optB88-vdW single point of a molecule in the DFT code, with a search for lower electronic states (5 atoms): 13 s on 8 vCPUs (AMD EPYC).", "a run of the DFT code that needed more memory (183 atoms): 1,259 s on 16 vCPUs (AMD EPYC).", "rev-vdW-DF2 single point, with a search for lower electronic states, 4 runs (169 to 183 atoms): 598 to 1,917 s each on 32 vCPUs (AMD EPYC, Intel Xeon).", "optB88-vdW single point, with a search for lower electronic states, 3 runs (169 to 183 atoms): 842 to 2,576 s each on 32 vCPUs (AMD EPYC, Intel Xeon).", "r²SCAN+rVV10 search for a saddle in the DFT code, with the learned potential PET-MAD choosing the steps (169 atoms): 2,260 s on 32 vCPUs (Intel Xeon)."]}